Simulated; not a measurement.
{"formula": "Li2CeVO4", "space_group": "I-4m2", "property": "effective masses", "method": {"name": "r²SCAN+U without spin–orbit coupling or phonons, as the bare bands' conductivity masses, averaged over each edge's carriers at 300 K", "program": "The DFT code and BoltzTraP2 26.3.1"}, "notes": ["A carrier's mass is the harmonic mean over directions.", "The distance to the next band is the least at one k-point, among the states within 0.1 eV of the edge.", "The moments are held in their order, which a real crystal may have lost at 300 K. Another order, even of nearly the same energy, can halve or double a heavy mass.", "Values are capped at 50 mₑ. A heavier mass is only rough, and the interpolation's noise can make it far too light.", "These masses can depend strongly on the U, and with the same U two codes differed by a quarter in one of our tests. Real carriers in such a crystal may hop as small polarons, which are left out.", "The remaining notes are on the crystal's structure and ground state.", "In our tests on oxides, the gap in r²SCAN with a U missed measured ones by 0.5 eV on average, and was about as often too wide as too narrow.", "r²SCAN+U can choose the wrong magnetic order, or give one to a crystal that really has none."], "caution": "Some of these results are doubtful; see the notes after them.", "structure": {"cell": {"a": 4.443, "c": 8.944}, "sites": [["Li", "2a", 0, 0, 0], ["Li", "2c", 0, 0.5, 0.25], ["Ce", "2b", 0, 0, 0.5], ["V", "2d", 0, 0.5, 0.75], ["O", "4e", 0, 0, 0.2467], ["O", "4f", 0, 0.5, 0.5148]], "relaxed_in": "r²SCAN+U (U = 1 eV on Ce and 1 eV on V)", "starting_structure": "a calculated one from the Alexandria database"}, "values": {"electron_mass_mₑ": "over 50", "electron_masses_by_direction_mₑ": {"in the ab plane": "over 50", "along c": "over 50"}, "electron_density_of_states_mass_mₑ": 50, "effective_density_of_conduction_states_at_300_K_per_cm3": 8.8e+21, "distance_to_the_next_conduction_band_of_its_spin_eV": 0.0, "hole_mass_mₑ": 5.5, "hole_masses_by_direction_mₑ": {"in the ab plane": 3.7, "along c": "over 50"}, "hole_density_of_states_mass_mₑ": 10, "effective_density_of_valence_states_at_300_K_per_cm3": 8.2e+20, "distance_to_the_next_valence_band_of_its_spin_eV": 0.05}, "ground_state": {"method": "r²SCAN+U", "program": "dft", "energy_above_hull_meV_per_atom": 126, "magnetic_order": "antiferromagnetic"}, "notes_on_the_results": {"notes": ["Electrons: 100 mₑ in the ab plane and 470 along c, with a harmonic mean of 140. Their density-of-states mass, with all bands and valleys, is 49.8 mₑ. At the edge's own wavevector, the next band of its spin lies 0.06 eV higher. Among the states within 0.1 eV of the edge, that vertical distance falls to zero.", "Holes: 3.69 mₑ in the ab plane and over 360 along c, with a harmonic mean of 5.51. Their density-of-states mass, with all bands and valleys, is 10.3 mₑ. At the edge's own wavevector, the next band of its spin lies 0.25 eV lower. Among the states within 0.1 eV of the edge, that vertical distance falls to about 0.05 eV.", "The gap of these bands, 1.02 eV, is well under HSE06's, 2.07, but HSE06 can overstate the gaps of such compounds, so either may be the nearer.", "The conduction band may be cerium's 4f, which r²SCAN misplaces.", "The magnetic cell is twice as large as the crystal's primitive cell. That folds the bands, so the next band can be the same one, brought from another wavevector."], "on_the_method": {"known_error": "We have no test on magnets or on bands as narrow as its electrons' and holes', whose masses depend strongly on the functional and the U, and whose real carriers often hop as small polarons."}}, "run_times": {"this_property": ["r²SCAN+U single point with band energies, 6 runs (16 atoms, 216 k-points, spin-polarised): from 42 s (bands at 14 k-points) to 2.0 min (bands at 320 k-points) on 16 vCPUs (Intel Xeon), summing to 8.4 min.", "BoltzTraP2, band interpolation and Boltzmann transport (16 atoms, 28 bands, 329 irreducible k-points): 11 s on 4 vCPUs (Intel Xeon).", "Together these used 2.3 vCPU-hours."]}}